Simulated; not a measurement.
{"series": "HF splitting across the bonds of hydrogenated amorphous silicon carbonitride (SiCN:H) with 39% H", "what_changes": "the bond", "about": "These values are gathered from the members' own records, and the series may have further members that aren't given here. A pair of members is compared in the methods that have both. The methods disagree on it if two put it in opposite orders, each by more than any stated margin, and it's otherwise too close to tell if one is within that margin. Signs are counted likewise. A percentage is null where the mean size is within the margin. Agreement between methods doesn't show that they're right.", "quantities": [{"quantity": "the lowest top over the free gas, in eV", "methods_and_checks": ["Plane-wave PAW DFT in VASP 6.6.1, at Γ, in periodic amorphous cells with no surface, which a learned potential quenched or annealed and DFT relaxed. The learned potential PET-MAD searched the bonds, and r²SCAN+rVV10 repeated a few. The other methods are single points at its structures. A molecule H–Y splits across a bond M–X, to give M–Y and X–H. It reacts, with no second one to help it, and energies have no zero-point term. A top is a path's highest saddle, and its barrier counts from the lowest minimum found before it, inside the film. A lowest value is among the few bonds that DFT repeated, and a typical one is a mean over about three near the potential's median. Energies over the free gas include the strain of making room in a cell of fixed volume, which a surface would spare, and which can outweigh the bonds' own energies in a dense film or for a large molecule. At a metal, Y usually ends among several cations, of which M is only one and needn't be the nearest, so a film's different bonds can give much the same products. In a silicate X may have no second Si, so that the reaction there cuts no bridge between two Si. These reactions missed our thin check against measurements: the lowest energies of reaction were about 1.1 eV (530%) too low, the measured ones lay between our lowest and typical ones, and one of three orders was wrong. In small molecules all four functionals put such tops about 0.2 eV (15%) under CCSD(T)'s, so their agreement doesn't bound the error. A typical value is also unsure by about 0.2 eV (11 to 27%), from the choice of bonds. In films with a metal, a harder search moved values by up to 0.4 eV (about half their size), and a large molecule's typical ones by far more."], "members": [{"member": "Si–C", "r²SCAN+rVV10": 0.18, "r²SCAN": 0.31, "rev-vdW-DF2": 0.23, "PBE0-D3(BJ)": 0.33}, {"member": "Si–CH₃", "r²SCAN+rVV10": 1.01, "r²SCAN": 1.16, "rev-vdW-DF2": 1.01, "PBE0-D3(BJ)": 1.18}, {"member": "Si–H", "r²SCAN+rVV10": 0.5, "r²SCAN": 0.66, "rev-vdW-DF2": 0.5, "PBE0-D3(BJ)": 0.75}, {"member": "Si–N", "note": "Of the 6 bonds studied, the molecule splits at another bond first at 1.", "r²SCAN+rVV10": -0.36, "r²SCAN": -0.19, "rev-vdW-DF2": -0.33, "PBE0-D3(BJ)": -0.22}], "agreement": {"margin": 0.1, "all methods": {"on_each_member's_sign": {"agree": 4, "disagree": 0}, "on_each_pair's_order": {"agree": 6, "disagree": 0}}, "r²SCAN against r²SCAN+rVV10": {"on_each_member's_sign": {"agree": 4, "disagree": 0}, "on_each_pair's_order": {"agree": 6, "disagree": 0}, "mean_difference": 0.152, "mean_absolute_difference_as_percent_of_the_mean_size": 29.8, "mean_absolute_difference_in_changes_between_members_as_percent_of_their_mean_size": 2.9}, "rev-vdW-DF2 against r²SCAN+rVV10": {"on_each_member's_sign": {"agree": 4, "disagree": 0}, "on_each_pair's_order": {"agree": 6, "disagree": 0}, "mean_difference": 0.02, "mean_absolute_difference_as_percent_of_the_mean_size": 3.9, "mean_absolute_difference_in_changes_between_members_as_percent_of_their_mean_size": 4.1}, "PBE0-D3(BJ) against r²SCAN+rVV10": {"on_each_member's_sign": {"agree": 4, "disagree": 0}, "on_each_pair's_order": {"agree": 6, "disagree": 0}, "mean_difference": 0.177, "mean_absolute_difference_as_percent_of_the_mean_size": 34.6, "mean_absolute_difference_in_changes_between_members_as_percent_of_their_mean_size": 7.9}}}, {"quantity": "the barrier at the bond with the lowest top, in eV", "methods_and_checks": ["Plane-wave PAW DFT in VASP 6.6.1, at Γ, in periodic amorphous cells with no surface, which a learned potential quenched or annealed and DFT relaxed. The learned potential PET-MAD searched the bonds, and r²SCAN+rVV10 repeated a few. The other methods are single points at its structures. A molecule H–Y splits across a bond M–X, to give M–Y and X–H. It reacts, with no second one to help it, and energies have no zero-point term. A top is a path's highest saddle, and its barrier counts from the lowest minimum found before it, inside the film. A lowest value is among the few bonds that DFT repeated, and a typical one is a mean over about three near the potential's median. Energies over the free gas include the strain of making room in a cell of fixed volume, which a surface would spare, and which can outweigh the bonds' own energies in a dense film or for a large molecule. At a metal, Y usually ends among several cations, of which M is only one and needn't be the nearest, so a film's different bonds can give much the same products. In a silicate X may have no second Si, so that the reaction there cuts no bridge between two Si. These reactions missed our thin check against measurements: the lowest energies of reaction were about 1.1 eV (530%) too low, the measured ones lay between our lowest and typical ones, and one of three orders was wrong. In small molecules all four functionals put such tops about 0.2 eV (15%) under CCSD(T)'s, so their agreement doesn't bound the error. A typical value is also unsure by about 0.2 eV (11 to 27%), from the choice of bonds. In films with a metal, a harder search moved values by up to 0.4 eV (about half their size), and a large molecule's typical ones by far more."], "members": [{"member": "Si–C", "r²SCAN": 0.57, "rev-vdW-DF2": 0.55, "PBE0-D3(BJ)": 0.64}, {"member": "Si–CH₃", "r²SCAN+rVV10": 1.79, "r²SCAN": 1.78, "rev-vdW-DF2": 1.7, "PBE0-D3(BJ)": 1.85}, {"member": "Si–H", "r²SCAN": 0.95, "rev-vdW-DF2": 0.87, "PBE0-D3(BJ)": 1.09}, {"member": "Si–N", "note": "Of the 6 bonds studied, the molecule splits at another bond first at 1.", "r²SCAN+rVV10": 0.41, "r²SCAN": 0.42, "rev-vdW-DF2": 0.36, "PBE0-D3(BJ)": 0.45}]}, {"quantity": "the lowest energy of reaction, in eV", "methods_and_checks": ["Plane-wave PAW DFT in VASP 6.6.1, at Γ, in periodic amorphous cells with no surface, which a learned potential quenched or annealed and DFT relaxed. The learned potential PET-MAD searched the bonds, and r²SCAN+rVV10 repeated a few. The other methods are single points at its structures. A molecule H–Y splits across a bond M–X, to give M–Y and X–H. It reacts, with no second one to help it, and energies have no zero-point term. A top is a path's highest saddle, and its barrier counts from the lowest minimum found before it, inside the film. A lowest value is among the few bonds that DFT repeated, and a typical one is a mean over about three near the potential's median. Energies over the free gas include the strain of making room in a cell of fixed volume, which a surface would spare, and which can outweigh the bonds' own energies in a dense film or for a large molecule. At a metal, Y usually ends among several cations, of which M is only one and needn't be the nearest, so a film's different bonds can give much the same products. In a silicate X may have no second Si, so that the reaction there cuts no bridge between two Si. These reactions missed our thin check against measurements: the lowest energies of reaction were about 1.1 eV (530%) too low, the measured ones lay between our lowest and typical ones, and one of three orders was wrong. In small molecules all four functionals put such tops about 0.2 eV (15%) under CCSD(T)'s, so their agreement doesn't bound the error. A typical value is also unsure by about 0.2 eV (11 to 27%), from the choice of bonds. In films with a metal, a harder search moved values by up to 0.4 eV (about half their size), and a large molecule's typical ones by far more."], "members": [{"member": "Si–C", "r²SCAN+rVV10": -2.65, "r²SCAN": -2.54, "rev-vdW-DF2": -2.42, "PBE0-D3(BJ)": -2.48}, {"member": "Si–CH₃", "r²SCAN+rVV10": -2.21, "r²SCAN": -2.37, "rev-vdW-DF2": -2.09, "PBE0-D3(BJ)": -1.95}, {"member": "Si–H", "r²SCAN+rVV10": -1.65, "r²SCAN": -1.6, "rev-vdW-DF2": -1.51, "PBE0-D3(BJ)": -1.43}, {"member": "Si–N", "r²SCAN+rVV10": -2.25, "r²SCAN": -2.14, "rev-vdW-DF2": -1.91, "PBE0-D3(BJ)": -2.08}], "agreement": {"margin": 0.1, "all methods": {"on_each_member's_sign": {"agree": 4, "disagree": 0}, "on_each_pair's_order": {"agree": 5, "disagree": 1}}, "r²SCAN against r²SCAN+rVV10": {"on_each_member's_sign": {"agree": 4, "disagree": 0}, "on_each_pair's_order": {"agree": 5, "disagree": 0, "too_close_to_tell": 1}, "mean_difference": 0.0275, "mean_absolute_difference_as_percent_of_the_mean_size": 4.9, "mean_absolute_difference_in_changes_between_members_as_percent_of_their_mean_size": 28.6}, "rev-vdW-DF2 against r²SCAN+rVV10": {"on_each_member's_sign": {"agree": 4, "disagree": 0}, "on_each_pair's_order": {"agree": 5, "disagree": 0, "too_close_to_tell": 1}, "mean_difference": 0.208, "mean_absolute_difference_as_percent_of_the_mean_size": 9.5, "mean_absolute_difference_in_changes_between_members_as_percent_of_their_mean_size": 24.7}, "PBE0-D3(BJ) against r²SCAN+rVV10": {"on_each_member's_sign": {"agree": 4, "disagree": 0}, "on_each_pair's_order": {"agree": 5, "disagree": 0, "too_close_to_tell": 1}, "mean_difference": 0.205, "mean_absolute_difference_as_percent_of_the_mean_size": 9.4, "mean_absolute_difference_in_changes_between_members_as_percent_of_their_mean_size": 10.5}}}, {"quantity": "a typical top over the free gas, in eV", "methods_and_checks": ["Plane-wave PAW DFT in VASP 6.6.1, at Γ, in periodic amorphous cells with no surface, which a learned potential quenched or annealed and DFT relaxed. The learned potential PET-MAD searched the bonds, and r²SCAN+rVV10 repeated a few. The other methods are single points at its structures. A molecule H–Y splits across a bond M–X, to give M–Y and X–H. It reacts, with no second one to help it, and energies have no zero-point term. A top is a path's highest saddle, and its barrier counts from the lowest minimum found before it, inside the film. A lowest value is among the few bonds that DFT repeated, and a typical one is a mean over about three near the potential's median. Energies over the free gas include the strain of making room in a cell of fixed volume, which a surface would spare, and which can outweigh the bonds' own energies in a dense film or for a large molecule. At a metal, Y usually ends among several cations, of which M is only one and needn't be the nearest, so a film's different bonds can give much the same products. In a silicate X may have no second Si, so that the reaction there cuts no bridge between two Si. These reactions missed our thin check against measurements: the lowest energies of reaction were about 1.1 eV (530%) too low, the measured ones lay between our lowest and typical ones, and one of three orders was wrong. In small molecules all four functionals put such tops about 0.2 eV (15%) under CCSD(T)'s, so their agreement doesn't bound the error. A typical value is also unsure by about 0.2 eV (11 to 27%), from the choice of bonds. In films with a metal, a harder search moved values by up to 0.4 eV (about half their size), and a large molecule's typical ones by far more."], "members": [{"member": "Si–C", "note": "It's over 3 bonds.", "r²SCAN+rVV10": 1.68, "r²SCAN": 1.83, "rev-vdW-DF2": 1.66, "PBE0-D3(BJ)": 1.85}, {"member": "Si–CH₃", "note": "It's over 3 bonds.", "r²SCAN+rVV10": 1.41, "r²SCAN": 1.56, "rev-vdW-DF2": 1.43, "PBE0-D3(BJ)": 1.59}, {"member": "Si–H", "note": "It's over 3 bonds.", "r²SCAN+rVV10": 1.1, "r²SCAN": 1.25, "rev-vdW-DF2": 1.09, "PBE0-D3(BJ)": 1.29}, {"member": "Si–N", "note": "It's over 3 bonds. M and X stay bonded at 1 of them. A doubt at one of them: The path's own end is only 0.13 eV under its top, so the way on to the products' lowest form may pass higher. A doubt at one of them: The path's stretches weren't all joined by saddles' own descents, so it may have a further hump.", "r²SCAN+rVV10": 0.77, "rev-vdW-DF2": 0.78, "PBE0-D3(BJ)": 0.89}]}, {"quantity": "a typical barrier, in eV", "methods_and_checks": ["Plane-wave PAW DFT in VASP 6.6.1, at Γ, in periodic amorphous cells with no surface, which a learned potential quenched or annealed and DFT relaxed. The learned potential PET-MAD searched the bonds, and r²SCAN+rVV10 repeated a few. The other methods are single points at its structures. A molecule H–Y splits across a bond M–X, to give M–Y and X–H. It reacts, with no second one to help it, and energies have no zero-point term. A top is a path's highest saddle, and its barrier counts from the lowest minimum found before it, inside the film. A lowest value is among the few bonds that DFT repeated, and a typical one is a mean over about three near the potential's median. Energies over the free gas include the strain of making room in a cell of fixed volume, which a surface would spare, and which can outweigh the bonds' own energies in a dense film or for a large molecule. At a metal, Y usually ends among several cations, of which M is only one and needn't be the nearest, so a film's different bonds can give much the same products. In a silicate X may have no second Si, so that the reaction there cuts no bridge between two Si. These reactions missed our thin check against measurements: the lowest energies of reaction were about 1.1 eV (530%) too low, the measured ones lay between our lowest and typical ones, and one of three orders was wrong. In small molecules all four functionals put such tops about 0.2 eV (15%) under CCSD(T)'s, so their agreement doesn't bound the error. A typical value is also unsure by about 0.2 eV (11 to 27%), from the choice of bonds. In films with a metal, a harder search moved values by up to 0.4 eV (about half their size), and a large molecule's typical ones by far more."], "members": [{"member": "Si–C", "note": "It's over 3 bonds.", "r²SCAN+rVV10": 2.18, "r²SCAN": 2.19, "rev-vdW-DF2": 2.12, "PBE0-D3(BJ)": 2.26}, {"member": "Si–CH₃", "note": "It's over 3 bonds.", "r²SCAN+rVV10": 1.86, "r²SCAN": 1.87, "rev-vdW-DF2": 1.8, "PBE0-D3(BJ)": 1.96}, {"member": "Si–H", "note": "It's over 3 bonds.", "r²SCAN+rVV10": 1.75, "r²SCAN": 1.75, "rev-vdW-DF2": 1.68, "PBE0-D3(BJ)": 1.83}, {"member": "Si–N", "note": "It's over 3 bonds. M and X stay bonded at 1 of them. A doubt at one of them: The path's own end is only 0.13 eV under its top, so the way on to the products' lowest form may pass higher. A doubt at one of them: The path's stretches weren't all joined by saddles' own descents, so it may have a further hump.", "r²SCAN+rVV10": 1.3, "r²SCAN": 1.31, "rev-vdW-DF2": 1.25, "PBE0-D3(BJ)": 1.33}], "agreement": {"margin": 0.1, "all methods": {"on_each_member's_sign": {"agree": 4, "disagree": 0}, "on_each_pair's_order": {"agree": 6, "disagree": 0}}, "r²SCAN against r²SCAN+rVV10": {"on_each_member's_sign": {"agree": 4, "disagree": 0}, "on_each_pair's_order": {"agree": 6, "disagree": 0}, "mean_difference": 0.0075, "mean_absolute_difference_as_percent_of_the_mean_size": 0.4, "mean_absolute_difference_in_changes_between_members_as_percent_of_their_mean_size": 1.1}, "rev-vdW-DF2 against r²SCAN+rVV10": {"on_each_member's_sign": {"agree": 4, "disagree": 0}, "on_each_pair's_order": {"agree": 6, "disagree": 0}, "mean_difference": -0.06, "mean_absolute_difference_as_percent_of_the_mean_size": 3.4, "mean_absolute_difference_in_changes_between_members_as_percent_of_their_mean_size": 2.2}, "PBE0-D3(BJ) against r²SCAN+rVV10": {"on_each_member's_sign": {"agree": 4, "disagree": 0}, "on_each_pair's_order": {"agree": 6, "disagree": 0}, "mean_difference": 0.0725, "mean_absolute_difference_as_percent_of_the_mean_size": 4.1, "mean_absolute_difference_in_changes_between_members_as_percent_of_their_mean_size": 7.6}}}, {"quantity": "a typical energy of reaction, in eV", "methods_and_checks": ["Plane-wave PAW DFT in VASP 6.6.1, at Γ, in periodic amorphous cells with no surface, which a learned potential quenched or annealed and DFT relaxed. The learned potential PET-MAD searched the bonds, and r²SCAN+rVV10 repeated a few. The other methods are single points at its structures. A molecule H–Y splits across a bond M–X, to give M–Y and X–H. It reacts, with no second one to help it, and energies have no zero-point term. A top is a path's highest saddle, and its barrier counts from the lowest minimum found before it, inside the film. A lowest value is among the few bonds that DFT repeated, and a typical one is a mean over about three near the potential's median. Energies over the free gas include the strain of making room in a cell of fixed volume, which a surface would spare, and which can outweigh the bonds' own energies in a dense film or for a large molecule. At a metal, Y usually ends among several cations, of which M is only one and needn't be the nearest, so a film's different bonds can give much the same products. In a silicate X may have no second Si, so that the reaction there cuts no bridge between two Si. These reactions missed our thin check against measurements: the lowest energies of reaction were about 1.1 eV (530%) too low, the measured ones lay between our lowest and typical ones, and one of three orders was wrong. In small molecules all four functionals put such tops about 0.2 eV (15%) under CCSD(T)'s, so their agreement doesn't bound the error. A typical value is also unsure by about 0.2 eV (11 to 27%), from the choice of bonds. In films with a metal, a harder search moved values by up to 0.4 eV (about half their size), and a large molecule's typical ones by far more."], "members": [{"member": "Si–C", "note": "It's over 3 bonds.", "r²SCAN+rVV10": -0.33, "r²SCAN": -0.19, "rev-vdW-DF2": -0.16, "PBE0-D3(BJ)": -0.2}, {"member": "Si–CH₃", "note": "It's over 3 bonds.", "r²SCAN+rVV10": -1.69, "r²SCAN": -1.82, "rev-vdW-DF2": -1.54, "PBE0-D3(BJ)": -1.5}, {"member": "Si–H", "note": "It's over 3 bonds.", "r²SCAN+rVV10": -1.54, "r²SCAN": -1.49, "rev-vdW-DF2": -1.41, "PBE0-D3(BJ)": -1.32}, {"member": "Si–N", "note": "It's over 3 bonds. M and X stay bonded at 1 of them.", "r²SCAN+rVV10": -0.28, "r²SCAN": -0.14, "rev-vdW-DF2": -0.13, "PBE0-D3(BJ)": -0.11}], "agreement": {"margin": 0.1, "all methods": {"on_each_member's_sign": {"agree": 4, "disagree": 0}, "on_each_pair's_order": {"agree": 5, "disagree": 0, "too_close_to_tell": 1}}, "r²SCAN against r²SCAN+rVV10": {"on_each_member's_sign": {"agree": 4, "disagree": 0}, "on_each_pair's_order": {"agree": 5, "disagree": 0, "too_close_to_tell": 1}, "mean_difference": 0.05, "mean_absolute_difference_as_percent_of_the_mean_size": 12.0, "mean_absolute_difference_in_changes_between_members_as_percent_of_their_mean_size": 16.5}, "rev-vdW-DF2 against r²SCAN+rVV10": {"on_each_member's_sign": {"agree": 4, "disagree": 0}, "on_each_pair's_order": {"agree": 5, "disagree": 0, "too_close_to_tell": 1}, "mean_difference": 0.15, "mean_absolute_difference_as_percent_of_the_mean_size": 15.6, "mean_absolute_difference_in_changes_between_members_as_percent_of_their_mean_size": 2.2}, "PBE0-D3(BJ) against r²SCAN+rVV10": {"on_each_member's_sign": {"agree": 4, "disagree": 0}, "on_each_pair's_order": {"agree": 5, "disagree": 0, "too_close_to_tell": 1}, "mean_difference": 0.177, "mean_absolute_difference_as_percent_of_the_mean_size": 18.5, "mean_absolute_difference_in_changes_between_members_as_percent_of_their_mean_size": 5.3}}}]}